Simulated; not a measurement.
{"formula": "CaPdIn4", "space_group": "Pmma", "property": "orbital make-up of the electronic states", "method": {"name": "r²SCAN, with Löwdin's projections of the states", "program": "our DFT code", "known_error": "In our tests on 61 crystals, our DFT code and VASP agreed within 0.05 eV on a centre and 1 point on a share nine times in ten, but another choice of orbitals often changes a share by 10 to 60% of itself, and typically moves a centre by 0.1 eV, or by 0.3 for an early metal's d and 0.7 for a metal's p."}, "notes": ["Our DFT code projects the states on free atoms' orbitals, made orthogonal by Löwdin's method, and our own script averages over energy, so counts and shares are approximate.", "A shell's centre is the mean energy of the middle 80% of its filled states, over all its element's atoms, and its marks are the means around their 10% and 90% points. Its count includes its share of the bonds, so a formally empty shell has one too.", "Energies are from the Fermi level, and states are counted down to −12 eV, or −17 for In 5s and In 5p. A shell may have gaps between its marks, so its centre is a mean and needn't be a level. Weight in a distant band can pull a mark far out, and the centre too.", "Densities of states are of both spins, and are converged to about 5%, except beside narrow peaks and in dips. Those at the Fermi level are averaged over about 0.1 eV, so beside a steep edge they take in its tail.", "The rest of the states lies in shells that aren't named, such as most elements' outer s, or in no orbital, as between the atoms. Most metals' empty p shells aren't projected on, so their neighbours' counts and shares take in part of that weight.", "The empty d shell of Ca is projected on for the shares, and not for the counts.", "The d shell of Ca is wide enough to take in part of the neighbours' states, so its weight at the Fermi level can be too high.", "These states are calculated without spin–orbit coupling, which would split In 5p."], "structure": {"cell": {"a": 8.537, "b": 4.358, "c": 7.639}, "sites": [["Ca", "2e", 0.25, 0, 0.3935], ["Pd", "2e", 0.25, 0, 0.794], ["In", "2a", 0, 0, 0], ["In", "2f", 0.25, 0.5, 0.069], ["In", "4j", 0.0621, 0.5, 0.6854]], "relaxed_in": "r²SCAN", "starting_structure": "a calculated one from the Alexandria database"}, "values": {"filled_shells": {"Pd 4d": {"electrons_per_atom": 9.3, "centre_eV": -3.77, "lower_mark_eV": -5.0, "upper_mark_eV": -2.5}, "In 5s": {"electrons_per_atom": 1.2, "centre_eV": -5.76, "lower_mark_eV": -8.9, "upper_mark_eV": -1.7}, "In 5p": {"electrons_per_atom": 2.2, "centre_eV": -3.32, "lower_mark_eV": -7.5, "upper_mark_eV": -0.8}}, "states_at_the_fermi_level_per_eV_per_atom": 0.35, "mean_states_per_eV_per_atom_in_ranges_from_the_fermi_level": {"−1.5 to 0 eV": 0.35, "−0.3 to 0 eV": 0.34, "0 to 0.3 eV": 0.34, "0 to 1.5 eV": 0.47}, "shares_at_the_fermi_level_percent": {"In 5p": 44, "In 5s": 27, "Ca 3d": 12, "Pd 4d": 11, "the rest": 7}, "states_at_the_fermi_level_per_eV_per_atom_of_its_element": {"Ca 3d": 0.24, "Pd 4d": 0.22, "In 5s": 0.14, "In 5p": 0.23}}, "ground_state": {"method": "r²SCAN", "program": "our DFT code", "energy_above_hull_meV_per_atom": 59, "magnetic_order": "none"}, "notes_on_the_results": {"notes": ["Within 1.5 eV of the Fermi level the density of states, per eV and atom and averaged over about 0.1 eV, is highest (0.60) at +1.30 eV. Within 1.5 eV of the Fermi level it is lowest (0.19) at −0.40 eV.", "The remaining notes are on the crystal's structure and ground state.", "Another structure of this formula, one from the Materials Project in space group Cmcm, lies 48 meV per atom below the crystal."]}, "run_times": {"this_property": ["Our DFT code, r²SCAN single point with density of states, 2 runs (12 atoms, 160 k-points, 1,080-point k-mesh for the density of states): 52 to 74 s each on 16 vCPUs (Intel Xeon).", "Of these, the runs added for the analysis of the shells (methods run: r²SCAN) used 14 vCPU-minutes.", "Of these, the runs added for the analysis of the Fermi level (methods run: r²SCAN) used 20 vCPU-minutes.", "A calculation may also rest on runs that weren't added for it."]}}